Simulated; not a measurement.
{"formula": "Cu2CdSiSeS3", "space_group": "Cm", "property": "Seebeck coefficient against doping and temperature", "of": {"carriers": "electrons"}, "method": {"name": "Boltzmann equation at a constant relaxation time, on r²SCAN's bands with spin–orbit coupling", "program": "The DFT code and BoltzTraP2 26.3.1"}, "notes": ["BoltzTraP2 interpolated the bands from 590 k-points that symmetry leaves distinct, and misses further points near the edges by about 1 meV.", "Each mass is that of one parabolic band with as many electrons and the same conductivity or Seebeck coefficient.", "The values without an axis are for grains of all orientations side by side. In so low a symmetry the axes are the conductivity's principal ones, which are found anew at each doping and temperature.", "While one sign of carrier conducts, the coefficient depends on how the relaxation time changes with energy, and not on its length. The second set of values has scattering in proportion to the density of states, which in doped crystals missed measurements by more, nearly always falling short, and sometimes had the wrong sign.", "Doping only moves the Fermi level in the static crystal's bands, which is crude at 10²¹ per cm³. Phonon drag and polarons are left out, and whether the crystal can be so doped or so heated isn't calculated.", "The remaining notes are on the crystal's structure and ground state.", "r²SCAN puts Cu's and Ag's filled d levels too high, so such a compound's gap is typically 0.6 to 1.1 eV too narrow, and can close."], "caution": "Some of these results are doubtful; see the notes after them.", "structure": {"cell": {"a": 7.823, "b": 7.805, "c": 6.473, "beta": 126.49}, "sites": [["Cu", "4b", 0, 0.2357, 0], ["Cd", "2a", 0.4908, 0, 0.4784], ["Si", "2a", 0.9813, 0, 0.4806], ["Se", "2a", 0.3443, 0, 0.7537], ["S", "2a", 0.8945, 0, 0.7394], ["S", "4b", 0.3595, 0.2823, 0.2265]], "relaxed_in": "r²SCAN", "starting_structure": "a calculated one from the Open Quantum Materials Database"}, "values": {"net_doping_per_cm3": [1e+18, 1e+19, 1e+20, 1e+21], "seebeck_coefficient_microvolt_per_K": {"300 K": [-286, -117, -32, null], "600 K": [-379, -192, -66, null], "900 K": [-438, -248, -104, null]}, "seebeck_coefficient_with_scattering_by_density_of_states_microvolt_per_K": {"300 K": [-234, -76, -9, null], "600 K": [-321, -138, -20, null], "900 K": [-373, -183, -35, null]}, "seebeck_coefficient_by_axis_microvolt_per_K": {"best conducting": {"300 K": [-286, -118, -35, null], "600 K": [-382, -196, -72, null], "900 K": [-444, -254, -114, null]}, "second": {"300 K": [-288, -116, -31, null], "600 K": [-378, -191, -63, null], "900 K": [-435, -244, -99, null]}, "third": {"300 K": [-285, -115, -31, null], "600 K": [-377, -190, -62, null], "900 K": [-434, -243, -95, null]}}, "conductivity_over_relaxation_time_1e18_per_ohm_m_s": {"300 K": [0.13, 1.3, 9.5, null], "600 K": [0.12, 1.2, 9.2, null], "900 K": [0.11, 1.1, 8.8, null]}, "conductivity_over_relaxation_time_by_axis_1e18_per_ohm_m_s": {"best conducting": {"300 K": [0.14, 1.3, 11, null], "600 K": [0.13, 1.3, 10, null], "900 K": [0.12, 1.2, 10, null]}, "second": {"300 K": [0.14, 1.3, 9.5, null], "600 K": [0.13, 1.2, 9.2, null], "900 K": [0.12, 1.1, 8.7, null]}, "third": {"300 K": [0.12, 1.2, 8.3, null], "600 K": [0.11, 1.1, 8.1, null], "900 K": [0.1, 0.98, 7.6, null]}}, "undoped_seebeck_coefficient_microvolt_per_K": {"900 K": -482}, "undoped_seebeck_coefficient_with_scattering_by_density_of_states_microvolt_per_K": {"900 K": -654}, "undoped_seebeck_coefficient_by_axis_microvolt_per_K": {"best conducting": {"900 K": -453}, "second": {"900 K": -484}, "third": {"900 K": -514}}, "undoped_conductivity_over_relaxation_time_1e18_per_ohm_m_s": {"900 K": 0.0047}, "undoped_conductivity_over_relaxation_time_by_axis_1e18_per_ohm_m_s": {"best conducting": {"900 K": 0.0052}, "second": {"900 K": 0.0048}, "third": {"900 K": 0.0042}}, "undoped_carriers_of_each_sign_per_cm3": {"900 K": 3.6e+16}, "fermi_level_above_the_conduction_band_bottom_eV": {"300 K": [-0.02, 0.07, 0.32, null], "600 K": [-0.1, 0.04, 0.31, null], "900 K": [-0.2, -0.01, 0.29, null]}, "conductivity_mass_in_electron_masses": {"300 K": [0.21, 0.22, 0.3, null], "600 K": [0.23, 0.24, 0.31, null], "900 K": [0.25, 0.26, 0.32, null]}, "seebeck_mass_in_electron_masses": {"300 K": [0.2, 0.2, 0.23, null], "600 K": [0.2, 0.21, 0.24, null], "900 K": [0.22, 0.22, 0.27, null]}, "highest_power_factor_over_relaxation_time_1e10_W_per_m_K2_s": {"300 K": 1.7, "600 K": 5.3, "900 K": 15}, "doping_at_that_power_factor_per_cm3": {"300 K": 8e+18, "600 K": 3e+20, "900 K": 3e+20}, "seebeck_coefficient_at_that_power_factor_microvolt_per_K": {"300 K": -133, "600 K": -54, "900 K": -85}, "with_a_coefficient_of_at_least_100_microvolt_per_K": {"highest_power_factor_over_relaxation_time_1e10_W_per_m_K2_s": {"600 K": 4.8, "900 K": 9.6}, "doping_at_that_power_factor_per_cm3": {"600 K": 2e+19, "900 K": 1e+20}, "seebeck_coefficient_at_that_power_factor_microvolt_per_K": {"600 K": -135, "900 K": -101}}, "gap_of_these_bands_eV": 1.24}, "ground_state": {"method": "r²SCAN", "program": "dft", "energy_above_hull_meV_per_atom": 14, "magnetic_order": "none"}, "notes_on_the_results": {"notes": ["The bands have a gap of 1.24 eV, against a gap of 1.24 eV without spin–orbit coupling.", "Within 0.3 eV of their bottom, the conduction bands have minima at Γ (one valley).", "The undoped values hang on the gap, and the coefficient above all on the assumption that electrons and holes have the same relaxation time. At 900 K they hold only for a perfect crystal, since a real one's defects can outnumber so few carriers. At 300 and 600 K the gap is too wide for the sums to give them.", "A null Seebeck coefficient at one doping is where the Fermi level would lie over 0.5 eV beyond the gap, which wasn't calculated.", "The highest power factor is sought among the dopings of 10¹⁷ to 10²¹ per cm³ that give the coefficient the carriers' own sign, and leave the Fermi level within 0.5 eV of the gap. At 600 and 900 K it is still rising at one of those limits. At 600 and 900 K its coefficient is under 100 μV/K in size, so the carriers' own conduction of heat would leave a poor thermoelectric."], "on_the_method": {"known_error": "In our only tests with gaps over 1 eV in r²SCAN, on three oxides and TiCoSb, whose gaps reach 2.2 eV, it fell short of all 14 measured coefficients, typically by a third."}}, "run_times": {"this_property": ["r²SCAN+SOC single point with band energies, 3 runs (8 atoms, 60 k-points): from 24 s (bands at 72 k-points) to 70 s (bands at 270 k-points) on 16 vCPUs (AMD EPYC), summing to 2.6 min.", "r²SCAN+SOC single point with band energies (8 atoms, 60 k-points, bands at 5 k-points): 36 s on 4 vCPUs (AMD EPYC).", "BoltzTraP2, band interpolation and Boltzmann transport (8 atoms, 14 bands, 590 irreducible k-points): 35 s on 4 vCPUs (Intel Xeon).", "BoltzTraP2, band interpolation and search for valleys (8 atoms, 14 bands, 590 irreducible k-points): 26 s on 4 vCPUs (Intel Xeon).", "Together these used 48 vCPU-minutes."]}}